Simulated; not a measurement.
{"formula": "Al9CrO12(BO3)2", "space_group": "P1", "property": "infrared spectrum", "method": {"name": "r²SCAN+U (U = 1 eV on Cr), from the harmonic vibrations at Γ and the Born charges, with those charges from Berry phases, and with the electronic permittivity in HSE06", "program": "dft", "known_error": "In our tests of r²SCAN on 200 measured infrared and Raman lines of 41 crystals, half of the frequencies were within 1.6% and nine in ten within 7%, soft ones worst, but no intensity was compared with a measurement; none of those tests was on a magnet."}, "notes": ["In our tests HSE06's electronic permittivity was 5% below the measured one in MnO, and 7 to 25% below PBEsol+U's in four oxides.", "By symmetry, the optical modes are 87A, seen in both Raman and infrared spectra.", "Only a few kinds of bond are examined in naming a mode's motion, so it may also stretch others.", "The lines are at their harmonic, transverse frequencies. Stability away from Γ wasn't calculated. Intensities are areas, averaged over directions and for a mole of the formula as it's written. A relative one has the largest as 100. Only the main shares of the kinetic energy are given.", "The remaining notes are on the crystal's structure and ground state.", "In our tests on oxides, the gap in r²SCAN with a U missed measured ones by 0.5 eV on average, and was about as often too wide as too narrow.", "r²SCAN+U can choose the wrong magnetic order, or give one to a crystal that really has none."], "caution": "Some of these results are doubtful; see the notes after them.", "values": {"infrared_active_lines": 87, "strongest_line_cm-1": 1278, "its_intensity_km_per_mol": 1495, "total_intensity_km_per_mol": 23697, "highest_polar_longitudinal_frequency_cm-1": 1433, "lines": [{"frequency_cm-1": 121, "symmetry": "A", "relative_intensity": 0, "raman_active": true, "kinetic_energy": "O 72%, Al 21%"}, {"frequency_cm-1": 143, "symmetry": "A", "relative_intensity": 8, "raman_active": true, "kinetic_energy": "O 83%"}, {"frequency_cm-1": 173, "symmetry": "A", "relative_intensity": 0, "raman_active": true, "kinetic_energy": "O 62%, Al 34%"}, {"frequency_cm-1": 179, "symmetry": "A", "relative_intensity": 4, "raman_active": true, "kinetic_energy": "O 59%, Al 31%"}, {"frequency_cm-1": 185, "symmetry": "A", "relative_intensity": 0, "raman_active": true, "kinetic_energy": "O 83%"}, {"frequency_cm-1": 196, "symmetry": "A", "relative_intensity": 4, "raman_active": true, "kinetic_energy": "Al 42%, O 42%, Cr 15%"}, {"frequency_cm-1": 202, "symmetry": "A", "relative_intensity": 0, "raman_active": true, "kinetic_energy": "O 68%, Al 26%"}, {"frequency_cm-1": 208, "symmetry": "A", "relative_intensity": 0, "raman_active": true, "kinetic_energy": "O 70%, Al 28%"}, {"frequency_cm-1": 221, "symmetry": "A", "relative_intensity": 0, "raman_active": true, "kinetic_energy": "O 62%, Al 28%"}, {"frequency_cm-1": 233, "symmetry": "A", "relative_intensity": 0, "raman_active": true, "kinetic_energy": "O 55%, Al 28%"}, {"frequency_cm-1": 234, "symmetry": "A", "relative_intensity": 3, "raman_active": true, "kinetic_energy": "O 50%, Al 37%"}, {"frequency_cm-1": 241, "symmetry": "A", "relative_intensity": 1, "raman_active": true, "kinetic_energy": "O 53%, Al 37%"}, {"frequency_cm-1": 243, "symmetry": "A", "relative_intensity": 1, "raman_active": true, "kinetic_energy": "O 56%, Al 36%"}, {"frequency_cm-1": 252, "symmetry": "A", "relative_intensity": 2, "raman_active": true, "kinetic_energy": "O 57%, Al 38%"}, {"frequency_cm-1": 260, "symmetry": "A", "relative_intensity": 3, "raman_active": true, "kinetic_energy": "O 62%, Al 33%"}, {"frequency_cm-1": 262, "symmetry": "A", "relative_intensity": 0, "raman_active": true, "kinetic_energy": "O 58%, Al 27%"}, {"frequency_cm-1": 271, "symmetry": "A", "relative_intensity": 2, "raman_active": true, "kinetic_energy": "Al 55%, O 38%"}, {"frequency_cm-1": 279, "symmetry": "A", "relative_intensity": 3, "raman_active": true, "kinetic_energy": "O 69%, Al 28%"}, {"frequency_cm-1": 291, "symmetry": "A", "relative_intensity": 0, "raman_active": true, "kinetic_energy": "O 46%, Al 38%"}, {"frequency_cm-1": 297, "symmetry": "A", "relative_intensity": 5, "raman_active": true, "kinetic_energy": "O 56%, Al 39%"}, {"frequency_cm-1": 308, "symmetry": "A", "relative_intensity": 0, "raman_active": true, "kinetic_energy": "O 69%, Al 22%"}, {"frequency_cm-1": 312, "symmetry": "A", "relative_intensity": 0, "raman_active": true, "kinetic_energy": "O 66%, Al 26%"}, {"frequency_cm-1": 328, "symmetry": "A", "relative_intensity": 0, "raman_active": true, "kinetic_energy": "Al 49%, O 45%"}, {"frequency_cm-1": 333, "symmetry": "A", "relative_intensity": 23, "raman_active": true, "kinetic_energy": "O 68%, Al 25%"}, {"frequency_cm-1": 337, "symmetry": "A", "relative_intensity": 5, "raman_active": true, "kinetic_energy": "O 48%, Al 31%, Cr 19%"}, {"frequency_cm-1": 347, "symmetry": "A", "relative_intensity": 21, "raman_active": true, "kinetic_energy": "O 56%, Al 40%"}, {"frequency_cm-1": 352, "symmetry": "A", "relative_intensity": 2, "raman_active": true, "kinetic_energy": "Al 51%, O 47%"}, {"frequency_cm-1": 355, "symmetry": "A", "relative_intensity": 3, "raman_active": true, "kinetic_energy": "Al 53%, O 44%"}, {"frequency_cm-1": 363, "symmetry": "A", "relative_intensity": 1, "raman_active": true, "kinetic_energy": "O 57%, Al 38%"}, {"frequency_cm-1": 374, "symmetry": "A", "relative_intensity": 3, "raman_active": true, "kinetic_energy": "O 71%, Al 27%"}, {"frequency_cm-1": 377, "symmetry": "A", "relative_intensity": 0, "raman_active": true, "kinetic_energy": "O 50%, Al 43%"}, {"frequency_cm-1": 385, "symmetry": "A", "relative_intensity": 0, "raman_active": true, "kinetic_energy": "O 46%, Al 44%"}, {"frequency_cm-1": 419, "symmetry": "A", "relative_intensity": 4, "raman_active": true, "kinetic_energy": "O 58%, Al 38%"}, {"frequency_cm-1": 419, "symmetry": "A", "relative_intensity": 6, "raman_active": true, "kinetic_energy": "O 49%, Al 46%"}, {"frequency_cm-1": 422, "symmetry": "A", "relative_intensity": 11, "raman_active": true, "kinetic_energy": "O 55%, Al 36%"}, {"frequency_cm-1": 441, "symmetry": "A", "relative_intensity": 3, "raman_active": true, "kinetic_energy": "O 64%, Al 30%"}, {"frequency_cm-1": 446, "symmetry": "A", "relative_intensity": 5, "raman_active": true, "kinetic_energy": "O 54%, Al 37%"}, {"frequency_cm-1": 451, "symmetry": "A", "relative_intensity": 2, "raman_active": true, "kinetic_energy": "O 63%, Al 34%"}, {"frequency_cm-1": 464, "symmetry": "A", "relative_intensity": 14, "raman_active": true, "kinetic_energy": "O 52%, Al 43%"}, {"frequency_cm-1": 474, "symmetry": "A", "relative_intensity": 13, "raman_active": true, "kinetic_energy": "O 78%, Al 18%", "motion": "stretches Al–O"}, {"frequency_cm-1": 476, "symmetry": "A", "relative_intensity": 31, "raman_active": true, "kinetic_energy": "O 52%, Al 42%"}, {"frequency_cm-1": 494, "symmetry": "A", "relative_intensity": 24, "raman_active": true, "kinetic_energy": "O 63%, Al 32%", "motion": "stretches Al–O"}, {"frequency_cm-1": 499, "symmetry": "A", "relative_intensity": 8, "raman_active": true, "kinetic_energy": "O 74%, Al 24%"}, {"frequency_cm-1": 504, "symmetry": "A", "relative_intensity": 11, "raman_active": true, "kinetic_energy": "O 57%, Al 29%"}, {"frequency_cm-1": 509, "symmetry": "A", "relative_intensity": 77, "raman_active": true, "kinetic_energy": "O 47%, Al 47%"}, {"frequency_cm-1": 514, "symmetry": "A", "relative_intensity": 94, "raman_active": true, "kinetic_energy": "Al 53%, O 42%", "motion": "stretches Al–O"}, {"frequency_cm-1": 517, "symmetry": "A", "relative_intensity": 39, "raman_active": true, "kinetic_energy": "O 67%, Al 30%", "motion": "stretches Al–O"}, {"frequency_cm-1": 539, "symmetry": "A", "relative_intensity": 42, "raman_active": true, "kinetic_energy": "Al 50%, O 42%"}, {"frequency_cm-1": 548, "symmetry": "A", "relative_intensity": 23, "raman_active": true, "kinetic_energy": "Al 60%, O 37%"}, {"frequency_cm-1": 558, "symmetry": "A", "relative_intensity": 2, "raman_active": true, "kinetic_energy": "O 40%, Al 40%, Cr 19%"}, {"frequency_cm-1": 571, "symmetry": "A", "relative_intensity": 10, "raman_active": true, "kinetic_energy": "O 63%, Al 36%", "motion": "stretches Al–O"}, {"frequency_cm-1": 576, "symmetry": "A", "relative_intensity": 16, "raman_active": true, "kinetic_energy": "Al 51%, O 45%", "motion": "stretches Al–O"}, {"frequency_cm-1": 581, "symmetry": "A", "relative_intensity": 76, "raman_active": true, "kinetic_energy": "O 73%, Al 25%", "motion": "stretches Al–O"}, {"frequency_cm-1": 589, "symmetry": "A", "relative_intensity": 49, "raman_active": true, "kinetic_energy": "O 59%, Al 39%", "motion": "stretches Al–O"}, {"frequency_cm-1": 593, "symmetry": "A", "relative_intensity": 72, "raman_active": true, "kinetic_energy": "O 70%, Al 28%", "motion": "stretches Al–O"}, {"frequency_cm-1": 596, "symmetry": "A", "relative_intensity": 43, "raman_active": true, "kinetic_energy": "O 70%, Al 28%", "motion": "stretches Al–O"}, {"frequency_cm-1": 611, "symmetry": "A", "relative_intensity": 16, "raman_active": true, "kinetic_energy": "O 61%, Al 38%", "motion": "stretches Al–O"}, {"frequency_cm-1": 617, "symmetry": "A", "relative_intensity": 5, "raman_active": true, "kinetic_energy": "O 58%, Al 37%", "motion": "stretches Al–O"}, {"frequency_cm-1": 640, "symmetry": "A", "relative_intensity": 2, "raman_active": true, "kinetic_energy": "Al 49%, O 42%", "motion": "stretches Al–O"}, {"frequency_cm-1": 658, "symmetry": "A", "relative_intensity": 9, "raman_active": true, "kinetic_energy": "O 45%, Al 42%", "motion": "stretches Al–O"}, {"frequency_cm-1": 661, "symmetry": "A", "relative_intensity": 18, "raman_active": true, "kinetic_energy": "O 43%, Al 41%, B 16%", "motion": "stretches Al–O"}, {"frequency_cm-1": 669, "symmetry": "A", "relative_intensity": 23, "raman_active": true, "kinetic_energy": "O 54%, Al 36%", "motion": "stretches Al–O"}, {"frequency_cm-1": 675, "symmetry": "A", "relative_intensity": 1, "raman_active": true, "kinetic_energy": "O 47%, Al 42%", "motion": "stretches Al–O"}, {"frequency_cm-1": 684, "symmetry": "A", "relative_intensity": 6, "raman_active": true, "kinetic_energy": "O 52%, Al 30%, B 18%", "motion": "stretches Al–O"}, {"frequency_cm-1": 686, "symmetry": "A", "relative_intensity": 7, "raman_active": true, "kinetic_energy": "O 61%, B 29%", "motion": "bends BO₃ groups"}, {"frequency_cm-1": 710, "symmetry": "A", "relative_intensity": 21, "raman_active": true, "kinetic_energy": "O 54%, B 28%, Al 17%", "motion": "stretches Al–O"}, {"frequency_cm-1": 724, "symmetry": "A", "relative_intensity": 14, "raman_active": true, "kinetic_energy": "O 71%", "motion": "stretches Al–O"}, {"frequency_cm-1": 728, "symmetry": "A", "relative_intensity": 14, "raman_active": true, "kinetic_energy": "O 82%", "motion": "bends BO₃ groups"}, {"frequency_cm-1": 740, "symmetry": "A", "relative_intensity": 0, "raman_active": true, "kinetic_energy": "O 85%", "motion": "bends BO₃ groups"}, {"frequency_cm-1": 763, "symmetry": "A", "relative_intensity": 32, "raman_active": true, "kinetic_energy": "O 78%", "motion": "stretches Al–O"}, {"frequency_cm-1": 766, "symmetry": "A", "relative_intensity": 3, "raman_active": true, "kinetic_energy": "O 76%", "motion": "bends BO₃ groups"}, {"frequency_cm-1": 784, "symmetry": "A", "relative_intensity": 64, "raman_active": true, "kinetic_energy": "O 80%, Al 19%", "motion": "stretches Al–O"}, {"frequency_cm-1": 788, "symmetry": "A", "relative_intensity": 71, "raman_active": true, "kinetic_energy": "O 77%, Al 18%", "motion": "stretches Al–O"}, {"frequency_cm-1": 846, "symmetry": "A", "relative_intensity": 0, "raman_active": true, "kinetic_energy": "O 87%", "motion": "stretches Al–O"}, {"frequency_cm-1": 871, "symmetry": "A", "relative_intensity": 44, "raman_active": true, "kinetic_energy": "O 76%, Al 24%", "motion": "stretches Al–O"}, {"frequency_cm-1": 875, "symmetry": "A", "relative_intensity": 0, "raman_active": true, "kinetic_energy": "O 76%, Al 21%", "motion": "stretches Al–O"}, {"frequency_cm-1": 883, "symmetry": "A", "relative_intensity": 47, "raman_active": true, "kinetic_energy": "O 75%, Al 25%", "motion": "stretches Al–O"}, {"frequency_cm-1": 887, "symmetry": "A", "relative_intensity": 5, "raman_active": true, "kinetic_energy": "O 91%", "motion": "stretches Al–O"}, {"frequency_cm-1": 897, "symmetry": "A", "relative_intensity": 50, "raman_active": true, "kinetic_energy": "O 80%, Al 20%", "motion": "stretches Al–O"}, {"frequency_cm-1": 899, "symmetry": "A", "relative_intensity": 15, "raman_active": true, "kinetic_energy": "O 83%, Al 17%", "motion": "stretches Al–O"}, {"frequency_cm-1": 933, "symmetry": "A", "relative_intensity": 0, "raman_active": true, "kinetic_energy": "O 76%, Al 24%", "motion": "stretches Al–O"}, {"frequency_cm-1": 1014, "symmetry": "A", "relative_intensity": 0, "raman_active": true, "kinetic_energy": "O 98%", "motion": "stretches B–O symmetrically"}, {"frequency_cm-1": 1019, "symmetry": "A", "relative_intensity": 1, "raman_active": true, "kinetic_energy": "O 98%", "motion": "stretches B–O symmetrically"}, {"frequency_cm-1": 1268, "symmetry": "A", "relative_intensity": 64, "raman_active": true, "kinetic_energy": "B 73%, O 26%", "motion": "stretches B–O antisymmetrically"}, {"frequency_cm-1": 1278, "symmetry": "A", "relative_intensity": 100, "raman_active": true, "kinetic_energy": "B 73%, O 26%", "motion": "stretches B–O antisymmetrically"}, {"frequency_cm-1": 1332, "symmetry": "A", "relative_intensity": 97, "raman_active": true, "kinetic_energy": "B 71%, O 29%", "motion": "stretches B–O antisymmetrically"}, {"frequency_cm-1": 1401, "symmetry": "A", "relative_intensity": 80, "raman_active": true, "kinetic_energy": "B 69%, O 30%", "motion": "stretches B–O antisymmetrically"}]}, "structure": {"cell": {"a": 5.722, "b": 7.715, "c": 8.049, "alpha": 90.11, "beta": 110.69, "gamma": 90.12}, "sites": [["Al", "1a", 0, 0, 0], ["Al", "1a", 0.0391, 0.3507, 0.0849], ["Al", "1a", 0.1074, 0.1831, 0.7199], ["Al", "1a", 0.1812, -0.0037, 0.3721], ["Al", "1a", 0.2913, 0.5009, 0.6008], ["Al", "1a", 0.3728, 0.6835, 0.2575], ["Al", "1a", 0.4436, 0.8495, 0.8956], ["Al", "1a", 0.4829, 0.5019, 0.9784], ["Al", "1a", 0.8755, 0.6831, 0.2549], ["Cr", "1a", 0.6043, 0.185, 0.7192], ["B", "1a", 0.7256, 0.9594, 0.4553], ["B", "1a", 0.7537, 0.4642, 0.518], ["O", "1a", 0.0746, 0.8169, 0.1517], ["O", "1a", 0.093, 0.1468, 0.1933], ["O", "1a", 0.1915, 0.9834, 0.8703], ["O", "1a", 0.192, 0.6108, 0.3965], ["O", "1a", 0.2718, 0.1091, 0.5745], ["O", "1a", 0.293, 0.4842, 0.1098], ["O", "1a", 0.3846, 0.6472, 0.7839], ["O", "1a", 0.3991, 0.3193, 0.8266], ["O", "1a", 0.4828, 0.8976, 0.3929], ["O", "1a", 0.5483, 0.7455, 0.1052], ["O", "1a", 0.5729, 0.404, 0.5813], ["O", "1a", 0.6797, 0.9769, 0.8738], ["O", "1a", 0.6931, 0.591, 0.3936], ["O", "1a", 0.7946, 0.0866, 0.5797], ["O", "1a", 0.8058, 0.4834, 0.1051], ["O", "1a", 0.8991, 0.8954, 0.3879], ["O", "1a", 0.9439, 0.2473, 0.8753], ["O", "1a", 0.9935, 0.3991, 0.5836]], "relaxed_in": "r²SCAN+U (U = 1 eV on Cr)", "starting_structure": "a calculated one from the Materials Project"}, "ground_state": {"method": "r²SCAN+U", "program": "dft", "energy_above_hull_meV_per_atom": 7, "magnetic_order": "ferromagnetic", "kind_of_order_is_decided_in_this_method": false}, "notes_on_the_results": {"notes": ["The second strongest line, at 1332 cm⁻¹, is 97% as strong as the strongest, so a small error could make them change places.", "The Born charges, as means over directions and each element's atoms, are 2.81 for Al, 2.84 for Cr, 2.23 for B and −1.81 for O. A line's dipole needn't follow from the mean Born charges, since their principal values run from 2.23 to 3.53 for Al, from 0.62 to 3.24 for B and from −2.82 to −0.73 for O.", "The remaining notes are on the crystal's structure and ground state.", "The magnetic order is undecided, since the lowest states are too close to rank with confidence.", "The gap depends on the order: in r²SCAN+U and on the same k-points, another state, with opposed spins and no net moment, has a gap that is 0.10 eV wider."]}, "run_times": {"this_property": ["r²SCAN+U finite-difference Γ-point phonons with their ground state (30 atoms, 32 k-points, spin-polarised): 33 min on 16 vCPUs (Intel Xeon).", "r²SCAN+U single point with Berry-phase polarisation, 181 runs (30 atoms, 36 k-points, spin-polarised): 9 to 44 s each on 16 vCPUs, summing to 59 min.", "HSE06 single point (30 atoms, 12 k-points, spin-polarised): 38 s on 16 vCPUs (Intel Xeon).", "HSE06 DFPT permittivity and Born charges with their ground state (30 atoms, 12 k-points, further k-points of its own for the field's response, spin-polarised): 5.7 min on 32 vCPUs (Intel Xeon).", "Together these used 28 vCPU-hours."]}}